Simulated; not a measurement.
{"formula": "Sc2Al", "space_group": "P6_3/mmc", "property": "relaxed structure and formation energy", "method": {"name": "r²SCAN", "program": "dft", "known_error": "On alloys and other crystals with few anions or none in our tests, it missed measured formation enthalpies by 0.05 eV per atom and volumes by 1.5% on average."}, "notes": ["A learned potential took the relaxation's first steps, and DFT finished it. No distortion of lower symmetry was looked for, except any that an order of spins or orbitals brings, so the crystal may be unstable against one.", "The hull is built from a list of measured and predicted phases of these elements, in the same method. Most of those were relaxed by a learned potential and then loosely by DFT, which in a few left the potential's cell as it was.", "In our tests the cohesive energies of 22 transition metals missed by 0.4 eV per atom on average, and a compound carries its elements' errors in proportion.", "The states at the Fermi level are averaged over about 0.1 eV.", "A label such as Sc1 counts that element's sites, in the structure's order.", "The formation energy is relative to hcp Sc (ferromagnetic in r²SCAN, unlike the real metal; the moments lower it by about 40 meV per atom) and fcc Al.", "Our list of phases has no other structure of this formula, so none was compared."], "caution": "Some of these results are doubtful; see the notes after them.", "values": {"formation_energy_eV_per_atom": -0.376, "energy_above_hull_meV_per_atom": 0, "cohesive_energy_eV_per_atom": 4.26, "band_gap_eV": 0.0, "states_at_fermi_level_per_eV_per_atom": 0.9, "unenhanced_sommerfeld_coefficient_mJ_per_K2_per_mol_of_atoms": 2.13, "density_g_per_cm3": 3.04, "volume_Å3_per_atom": 21.28, "magnetic_order": "ferromagnetic", "kind_of_order_is_decided_in_this_method": true, "net_moment_μB_per_formula_unit": 0.78, "dimensions_of_bonding": 3, "is_polar": false, "nearest_neighbours_Å": {"Sc–Al": 2.82, "Sc–Sc": 3.08}, "neighbours": {"Sc1": "8 Sc (2 at 3.08 and 6 at 3.22 Å) and 6 Al at 3.22 Å", "Sc2": "5 Al (3 at 2.82 and 2 at 3.08 Å) and 6 Sc at 3.22 Å", "Al": "11 Sc (3 at 2.82, 2 at 3.08 and 6 at 3.22 Å)"}, "lowest_mixture_of_other_formulas": [{"formula": "Sc3Al", "space_group": "P6_3/mmc", "share_of_atoms": 0.667, "formation_energy_eV_per_atom": -0.295, "structure_is_from": "the Materials Project"}, {"formula": "ScAl", "space_group": "Pbam", "share_of_atoms": 0.333, "formation_energy_eV_per_atom": -0.479, "structure_is_from": "OQMD"}], "energy_above_that_mixture_meV_per_atom": -20}, "structure": {"cell": {"a": 4.89, "c": 6.166}, "sites": [["Sc", "2a", 0, 0, 0], ["Sc", "2c", "1/3", "2/3", 0.25], ["Al", "2d", "1/3", "2/3", 0.75]], "relaxed_in": "r²SCAN", "before_relaxation": {"source": "a calculated one from the Materials Project", "space_group": "P6_3/mmc", "cell": {"a": 4.893, "c": 6.161}, "sites": [["Sc", "2a", 0, 0, 0], ["Sc", "2c", "1/3", "2/3", 0.25], ["Al", "2d", "1/3", "2/3", 0.75]]}}, "notes_on_the_results": {"notes": ["The relaxed crystal is itself among the listed phases, one from the Materials Project, and the Materials Project or the COD lists a sample in its space group.", "DFT often gives a metal weak moments that the real one lacks, so this one's may not be real."]}, "run_times": {"relaxation_and_ground_state": ["r²SCAN single point, 8 runs (6 atoms): from 2 s (448 k-points, light settings) to 39 s (448 k-points, spin-polarised, light settings) on 4 vCPUs, summing to 2.5 min.", "r²SCAN single point, 3 runs (12 atoms, 224 k-points, spin-polarised, light settings): 14 to 31 s each on 16 vCPUs (AMD EPYC), summing to 64 s.", "r²SCAN relaxation (6 atoms, 384 k-points, spin-polarised, 4 steps): 13 s on 16 vCPUs (Intel Xeon).", "r²SCAN single point with band energies (6 atoms, 800 k-points, bands at 162 k-points, spin-polarised): 13 s on 16 vCPUs (Intel Xeon).", "Together these used 34 vCPU-minutes."]}}